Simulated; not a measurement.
{"solid": "ScAl", "about": "A crystal that was tested as a rival to conductors in their atomic layer deposition. It may be unstable, or no solid at these temperatures. It was relaxed from 2 structures of databases, of which the lowest goes on, with no shaking. No other forms were searched, so this needn't be the lowest or the usual one.", "method": "Plane-wave PAW DFT, with no Hubbard U or spin–orbit coupling. rev-vdW-DF2 made the structures, and the other functionals are single points on those. Each energy had a search for lower electronic states, and is extrapolated to no smearing. optB88-vdW is close kin to rev-vdW-DF2, so their agreement shows little, and RPBE has no dispersion, which leaves layered and molecular crystals strained or unbound. Every functional's thermal terms come from rev-vdW-DF2's harmonic phonons (by phonopy), at a fixed volume, with no electronic, magnetic or configurational entropy. Melting, sublimation and other changes of phase are ignored.", "lab_check": "Against 26 measured enthalpies of formation of silicides and aluminides, the mean absolute error was 0.032 eV an atom (5.9% of the mean size) in rev-vdW-DF2, 0.046 (8.6%) in r²SCAN+rVV10, 0.049 (9.1%) in optB88-vdW and 0.026 (4.8%) in RPBE. In rev-vdW-DF2, 226 differences between them of over 0.1 eV an atom (0.29 on average) were 15% off, and 100% had the right sign. So rev-vdW-DF2 met our pass mark (0.07 eV an atom and 15%, with differences under 50% off and 85% right in sign). Other solids weren't checked.", "formation_in_eV_an_atom": {"from": "solid Sc and solid Al", "static_energy": {"rev-vdW-DF2": -0.474, "r²SCAN+rVV10": -0.489, "optB88-vdW": -0.483, "RPBE": -0.435}, "agreement_on_that": "The methods agree on the sign, and range over 0.05 eV an atom, or 11% of their mean.", "enthalpy_at_298_K": {"rev-vdW-DF2": -0.472, "r²SCAN+rVV10": -0.487, "optB88-vdW": -0.48, "RPBE": -0.433}, "free_energy_at_200_°C": {"rev-vdW-DF2": -0.456, "r²SCAN+rVV10": -0.471, "optB88-vdW": -0.464, "RPBE": -0.416}, "free_energy_at_300_°C": {"rev-vdW-DF2": -0.452, "r²SCAN+rVV10": -0.467, "optB88-vdW": -0.46, "RPBE": -0.413}, "free_energy_at_400_°C": {"rev-vdW-DF2": -0.449, "r²SCAN+rVV10": -0.464, "optB88-vdW": -0.457, "RPBE": -0.409}}, "in_rev-vdW-DF2": {"space_group": "Pm-3m (221)", "volume_in_Å³_an_atom": 19.02, "shortest_distances_in_Å": {"Al–Al": 3.363, "Al–Sc": 2.912, "Sc–Sc": 3.363}, "structure": {"cell": {"a_Å": 3.363, "b_Å": 3.363, "c_Å": 3.363, "alpha": 90.0, "beta": 90.0, "gamma": 90.0}, "fractional_positions": "Sc 0.5000 0.5000 0.5000; Al 0.0000 0.0000 0.0000"}, "other_forms": [{"space_group": "Cmcm (63)", "higher_by_eV_an_atom": 0.047}], "phonons": {"atoms_in_the_supercell": 24, "highest_in_cm⁻¹_with_no_LO–TO_splitting": 340, "zero_point_energy_in_eV_an_atom": 0.04, "entropy_at_298_K_in_J/K_a_mole_of_formula_units": 55.0}}, "doubts": ["Some of these results are doubtful; see the notes after them."], "notes_on_the_results": {"doubts": ["r²SCAN+rVV10's value counts from a magnetic state of Sc, which has no moment in rev-vdW-DF2."]}, "run_times": ["rev-vdW-DF2 relaxation of a crystal, 2 runs (2 to 4 atoms): 4 to 10 s each on 16 vCPUs (AMD EPYC).", "rev-vdW-DF2 single point, with a search for lower electronic states, 2 runs (2 to 4 atoms): 6 to 19 s each on 16 vCPUs (AMD EPYC).", "r²SCAN+rVV10 single point, with a search for lower electronic states (2 atoms): 9 s on 16 vCPUs (AMD EPYC).", "optB88-vdW single point, with a search for lower electronic states (2 atoms): 10 s on 16 vCPUs (AMD EPYC).", "RPBE single point, with a search for lower electronic states (2 atoms): 7 s on 16 vCPUs (AMD EPYC).", "rev-vdW-DF2 forces for phonopy's finite displacements, in the DFT code (24 atoms): 23 s on 16 vCPUs (AMD EPYC)."]}